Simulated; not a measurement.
{"formula": "K2ZrSi3O9", "space_group": "P6_3/m", "property": "infrared spectrum", "method": {"name": "r²SCAN, from the harmonic vibrations at Γ and the Born charges", "program": "dft", "known_error": "In our tests of r²SCAN on 200 measured infrared and Raman lines of 41 crystals, half of the frequencies were within 1.6% and nine in ten within 7%, soft ones worst, but no intensity was compared with a measurement."}, "notes": ["By symmetry, the optical modes are 8Ag + 6E1g + 8E2g, seen in Raman spectra alone; 6Au + 8E1u, seen in infrared spectra alone; and 6Bg + 9Bu + 7E2u, seen in neither.", "Only a few kinds of bond are examined in naming a mode's motion, so it may also stretch others.", "The lines are at their harmonic, transverse frequencies. Stability away from Γ wasn't calculated. Intensities are areas, averaged over directions and for a mole of the formula as it's written. A relative one has the largest as 100, and is null where symmetry forbids the line. Brackets give the direction of the field that is absorbed. Only the main shares of the kinetic energy are given.", "The remaining notes are on the crystal's structure and ground state.", "The gap in r²SCAN is typically 20 to 30% too narrow, by our tests."], "values": {"infrared_active_lines": 14, "strongest_line_cm-1": 975, "its_intensity_km_per_mol": 3551, "total_intensity_km_per_mol": 12370, "highest_polar_longitudinal_frequency_cm-1": 1128, "lines": [{"frequency_cm-1": 78, "symmetry": "E2u", "relative_intensity": null, "raman_active": false, "kinetic_energy": "K 75%, O 20%"}, {"frequency_cm-1": 84, "symmetry": "Bg", "relative_intensity": null, "raman_active": false, "kinetic_energy": "K 100%"}, {"frequency_cm-1": 85, "symmetry": "E1g", "relative_intensity": null, "raman_active": true, "kinetic_energy": "K 47%, O 45%"}, {"frequency_cm-1": 89, "symmetry": "Au (∥ c)", "relative_intensity": 2, "raman_active": false, "kinetic_energy": "K 79%"}, {"frequency_cm-1": 98, "symmetry": "Ag", "relative_intensity": null, "raman_active": true, "kinetic_energy": "K 98%"}, {"frequency_cm-1": 104, "symmetry": "Bu", "relative_intensity": null, "raman_active": false, "kinetic_energy": "K 87%"}, {"frequency_cm-1": 107, "symmetry": "E1u (⊥ c)", "relative_intensity": 8, "raman_active": false, "kinetic_energy": "K 79%"}, {"frequency_cm-1": 107, "symmetry": "E2g", "relative_intensity": null, "raman_active": true, "kinetic_energy": "K 84%"}, {"frequency_cm-1": 115, "symmetry": "E2u", "relative_intensity": null, "raman_active": false, "kinetic_energy": "O 63%, K 18%"}, {"frequency_cm-1": 127, "symmetry": "Bg", "relative_intensity": null, "raman_active": false, "kinetic_energy": "O 91%", "motion": "bends Si₃O₉ groups"}, {"frequency_cm-1": 128, "symmetry": "E1g", "relative_intensity": null, "raman_active": true, "kinetic_energy": "K 50%, O 43%"}, {"frequency_cm-1": 152, "symmetry": "Au (∥ c)", "relative_intensity": 0, "raman_active": false, "kinetic_energy": "O 95%", "motion": "bends Si₃O₉ groups"}, {"frequency_cm-1": 156, "symmetry": "E2g", "relative_intensity": null, "raman_active": true, "kinetic_energy": "O 53%, Si 32%, K 16%", "motion": "shifts Si₃O₉ groups"}, {"frequency_cm-1": 166, "symmetry": "E2u", "relative_intensity": null, "raman_active": false, "kinetic_energy": "O 47%, Zr 39%"}, {"frequency_cm-1": 172, "symmetry": "Bu", "relative_intensity": null, "raman_active": false, "kinetic_energy": "O 49%, Si 23%, Zr 16%", "motion": "turns Si₃O₉ groups"}, {"frequency_cm-1": 189, "symmetry": "E1g", "relative_intensity": null, "raman_active": true, "kinetic_energy": "O 96%", "motion": "bends Si₃O₉ groups"}, {"frequency_cm-1": 196, "symmetry": "E2u", "relative_intensity": null, "raman_active": false, "kinetic_energy": "O 64%, Zr 25%"}, {"frequency_cm-1": 196, "symmetry": "Ag", "relative_intensity": null, "raman_active": true, "kinetic_energy": "O 69%, Si 29%", "motion": "turns Si₃O₉ groups"}, {"frequency_cm-1": 223, "symmetry": "E1u (⊥ c)", "relative_intensity": 5, "raman_active": false, "kinetic_energy": "O 43%, Zr 38%, Si 18%"}, {"frequency_cm-1": 234, "symmetry": "Bg", "relative_intensity": null, "raman_active": false, "kinetic_energy": "O 75%, Si 25%", "motion": "shifts Si₃O₉ groups"}, {"frequency_cm-1": 255, "symmetry": "Au (∥ c)", "relative_intensity": 19, "raman_active": false, "kinetic_energy": "Zr 57%, O 40%"}, {"frequency_cm-1": 277, "symmetry": "E2g", "relative_intensity": null, "raman_active": true, "kinetic_energy": "O 84%, Si 16%", "motion": "bends Si₃O₉ groups"}, {"frequency_cm-1": 279, "symmetry": "Bu", "relative_intensity": null, "raman_active": false, "kinetic_energy": "Zr 67%, O 18%"}, {"frequency_cm-1": 293, "symmetry": "E1u (⊥ c)", "relative_intensity": 12, "raman_active": false, "kinetic_energy": "O 68%, Zr 20%", "motion": "bends Si₃O₉ groups"}, {"frequency_cm-1": 323, "symmetry": "Bu", "relative_intensity": null, "raman_active": false, "kinetic_energy": "O 82%, Si 17%", "motion": "bends Si₃O₉ groups"}, {"frequency_cm-1": 338, "symmetry": "Ag", "relative_intensity": null, "raman_active": true, "kinetic_energy": "O 67%, Si 32%", "motion": "bends Si₃O₉ groups"}, {"frequency_cm-1": 341, "symmetry": "Au (∥ c)", "relative_intensity": 7, "raman_active": false, "kinetic_energy": "O 97%", "motion": "bends Si₃O₉ groups"}, {"frequency_cm-1": 353, "symmetry": "E2u", "relative_intensity": null, "raman_active": false, "kinetic_energy": "O 89%", "motion": "bends Si₃O₉ groups"}, {"frequency_cm-1": 357, "symmetry": "E1u (⊥ c)", "relative_intensity": 27, "raman_active": false, "kinetic_energy": "O 88%", "motion": "bends Si₃O₉ groups"}, {"frequency_cm-1": 368, "symmetry": "E1g", "relative_intensity": null, "raman_active": true, "kinetic_energy": "O 91%", "motion": "bends Si₃O₉ groups"}, {"frequency_cm-1": 373, "symmetry": "Bg", "relative_intensity": null, "raman_active": false, "kinetic_energy": "O 100%", "motion": "bends Si₃O₉ groups"}, {"frequency_cm-1": 376, "symmetry": "E2g", "relative_intensity": null, "raman_active": true, "kinetic_energy": "O 90%", "motion": "bends Si₃O₉ groups"}, {"frequency_cm-1": 433, "symmetry": "E2g", "relative_intensity": null, "raman_active": true, "kinetic_energy": "O 66%, Si 34%", "motion": "bends Si₃O₉ groups"}, {"frequency_cm-1": 444, "symmetry": "E1u (⊥ c)", "relative_intensity": 15, "raman_active": false, "kinetic_energy": "O 57%, Si 33%", "motion": "bends Si₃O₉ groups"}, {"frequency_cm-1": 465, "symmetry": "Bu", "relative_intensity": null, "raman_active": false, "kinetic_energy": "O 66%, Si 34%", "motion": "bends Si₃O₉ groups"}, {"frequency_cm-1": 490, "symmetry": "Ag", "relative_intensity": null, "raman_active": true, "kinetic_energy": "O 77%, Si 23%", "motion": "bends Si₃O₉ groups"}, {"frequency_cm-1": 514, "symmetry": "E1g", "relative_intensity": null, "raman_active": true, "kinetic_energy": "O 66%, Si 34%", "motion": "bends Si₃O₉ groups"}, {"frequency_cm-1": 521, "symmetry": "E2u", "relative_intensity": null, "raman_active": false, "kinetic_energy": "O 60%, Si 29%", "motion": "bends Si₃O₉ groups"}, {"frequency_cm-1": 558, "symmetry": "Ag", "relative_intensity": null, "raman_active": true, "kinetic_energy": "O 90%", "motion": "bends Si₃O₉ groups"}, {"frequency_cm-1": 561, "symmetry": "Au (∥ c)", "relative_intensity": 0, "raman_active": false, "kinetic_energy": "O 68%, Si 25%", "motion": "bends Si₃O₉ groups"}, {"frequency_cm-1": 562, "symmetry": "Bu", "relative_intensity": null, "raman_active": false, "kinetic_energy": "O 93%", "motion": "bends Si₃O₉ groups"}, {"frequency_cm-1": 589, "symmetry": "Bg", "relative_intensity": null, "raman_active": false, "kinetic_energy": "O 72%, Si 28%", "motion": "bends Si₃O₉ groups"}, {"frequency_cm-1": 627, "symmetry": "Ag", "relative_intensity": null, "raman_active": true, "kinetic_energy": "Si 60%, O 40%", "motion": "stretches Si–O symmetrically"}, {"frequency_cm-1": 633, "symmetry": "Bu", "relative_intensity": null, "raman_active": false, "kinetic_energy": "Si 56%, O 38%", "motion": "stretches Si–O symmetrically"}, {"frequency_cm-1": 734, "symmetry": "E1u (⊥ c)", "relative_intensity": 40, "raman_active": false, "kinetic_energy": "Si 60%, O 39%", "motion": "stretches Si–O"}, {"frequency_cm-1": 736, "symmetry": "E2g", "relative_intensity": null, "raman_active": true, "kinetic_energy": "Si 60%, O 40%", "motion": "stretches Si–O"}, {"frequency_cm-1": 931, "symmetry": "E1u (⊥ c)", "relative_intensity": 76, "raman_active": false, "kinetic_energy": "O 70%, Si 30%", "motion": "stretches Si–O symmetrically"}, {"frequency_cm-1": 935, "symmetry": "E2g", "relative_intensity": null, "raman_active": true, "kinetic_energy": "O 71%, Si 29%", "motion": "stretches Si–O"}, {"frequency_cm-1": 959, "symmetry": "Bu", "relative_intensity": null, "raman_active": false, "kinetic_energy": "O 79%, Si 21%", "motion": "stretches Si–O antisymmetrically"}, {"frequency_cm-1": 960, "symmetry": "Ag", "relative_intensity": null, "raman_active": true, "kinetic_energy": "O 80%, Si 20%", "motion": "stretches Si–O antisymmetrically"}, {"frequency_cm-1": 975, "symmetry": "Au (∥ c)", "relative_intensity": 100, "raman_active": false, "kinetic_energy": "O 54%, Si 46%", "motion": "stretches Si–O antisymmetrically"}, {"frequency_cm-1": 991, "symmetry": "E2u", "relative_intensity": null, "raman_active": false, "kinetic_energy": "O 57%, Si 43%", "motion": "stretches Si–O antisymmetrically"}, {"frequency_cm-1": 993, "symmetry": "E1g", "relative_intensity": null, "raman_active": true, "kinetic_energy": "O 59%, Si 41%", "motion": "stretches Si–O antisymmetrically"}, {"frequency_cm-1": 1017, "symmetry": "Bu", "relative_intensity": null, "raman_active": false, "kinetic_energy": "O 71%, Si 28%", "motion": "stretches Si–O"}, {"frequency_cm-1": 1021, "symmetry": "E2g", "relative_intensity": null, "raman_active": true, "kinetic_energy": "O 87%", "motion": "stretches Si–O"}, {"frequency_cm-1": 1023, "symmetry": "E1u (⊥ c)", "relative_intensity": 36, "raman_active": false, "kinetic_energy": "O 87%", "motion": "stretches Si–O"}, {"frequency_cm-1": 1056, "symmetry": "Ag", "relative_intensity": null, "raman_active": true, "kinetic_energy": "O 75%, Si 25%", "motion": "stretches Si–O symmetrically"}, {"frequency_cm-1": 1156, "symmetry": "Bg", "relative_intensity": null, "raman_active": false, "kinetic_energy": "O 61%, Si 39%", "motion": "stretches Si–O antisymmetrically"}]}, "structure": {"cell": {"a": 6.927, "c": 10.242}, "sites": [["K", "4f", "1/3", "2/3", 0.0547], ["Zr", "2b", 0, 0, 0], ["Si", "6h", 0.3859, 0.1241, 0.25], ["O", "6h", 0.4841, 0.3949, 0.25], ["O", "12i", 0.0161, 0.7611, 0.6167]], "relaxed_in": "r²SCAN", "starting_structure": "a measured one from the Crystallography Open Database"}, "ground_state": {"method": "r²SCAN", "program": "dft", "energy_above_hull_meV_per_atom": 0, "magnetic_order": "none"}, "notes_on_the_results": {"notes": ["The Born charges, as means over directions and each element's atoms, are 1.22 for K, 5.07 for Zr, 3.35 for Si and −1.95 for O. A line's dipole needn't follow from the mean Born charges, since their principal values run from −3.42 to −1.21 for O."]}, "run_times": {"this_property": ["r²SCAN DFPT Γ-point phonons, permittivity and Born charges with their ground state (30 atoms, 48 k-points, further k-points of its own for the field's response): 2.6 min on 16 vCPUs (Intel Xeon)."]}}